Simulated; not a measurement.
{"formula": "Sr2ZnSi2O7", "space_group": "P-42_1m", "property": "point defect", "of": {"defect": "Si on Zn's site"}, "method": {"name": "r²SCAN supercell at one k-point, searched from several starting structures in PBEsol, corrected for its size, and set against HSE06's band edges", "program": "VASP 6.6.1, with our DFT code for the band edges and the permittivity, and pydefect 0.10.1 for the correction"}, "notes": ["Charges from +2 to 0 were calculated, in a supercell of 48 atoms whose images lie 9.5 Å apart. There, at one mean-value k-point, away from Γ, VASP relaxed twelve defect structures with PBEsol, and then, with r²SCAN, the best at each charge that the defect held. A relaxation stops, often at its first step in the second functional, once it is predicted to gain under 4 meV more in the first or 8 meV in the second, and that gain is counted. One that runs out of steps may have up to 50 meV left. The size correction (after Kumagai and Oba) uses a static permittivity of 6.9 to 8.8 by axis.", "The remaining notes are on the crystal's structure and ground state.", "The gap in r²SCAN is typically 20 to 30% too narrow, by our tests."], "caution": "Some of these results are doubtful; see the notes after them.", "structure": {"cell": {"a": 8.002, "c": 5.169}, "sites": [["Sr", "4e", 0.1655, 0.6655, 0.4931], ["Zn", "2a", 0, 0, 0], ["Si", "4e", 0.3613, 0.8613, 0.0529], ["O", "2c", 0, 0.5, 0.8393], ["O", "4e", 0.3603, 0.8603, 0.7432], ["O", "8f", 0.0799, 0.1903, 0.8012]], "relaxed_in": "r²SCAN", "starting_structure": "a calculated one from the Materials Project"}, "values": {"host_band_gap_eV": 5.81, "stable_charges": [2, 0], "further_charges_may_be_stable": true, "transition_levels": [{"charges": "+2/0", "above_valence_band_eV": 4.64, "below_conduction_band_eV": 1.17}], "formation_energy_with_fermi_level_at_valence_band_top_eV": {"+2": -5.82, "+1": -0.88, "0": 3.46}, "formation_energy_with_fermi_level_in_mid_gap_eV": -0.01, "growth_for_these_energies": {"favours_the_defect": "most", "chemical_potentials_from_elements_at_0_K_eV": {"Si": -1.98, "Zn": 0.0}, "in_equilibrium_with": ["elemental Zn", "solid SrSiO₃ from the Materials Project", "solid SiO₂ from the Materials Project"]}, "opposite_growth": {"chemical_potentials_from_elements_at_0_K_eV": {"Si": -7.7, "Zn": -2.17}, "in_equilibrium_with": ["O₂ gas at 1000 K and 1 bar", "solid ZnO from the Materials Project", "solid Sr₂SiO₄ from the Materials Project"], "adds_to_formation_energy_eV": 3.54}, "capture_of_a_carrier": {"charge_before": 0, "captures": "hole", "zero_phonon_line_eV": 4.34, "relaxation_energy_eV": 1.94, "mean_phonon_energy_meV": 65, "huang_rhys_factor": 29.8, "classical_barrier_to_nonradiative_capture_eV": 0.75, "emission_peak_if_radiative_eV": 2.41, "emission_width_at_300_K_eV": 0.91}}, "ground_state": {"method": "r²SCAN", "program": "our DFT code", "energy_above_hull_meV_per_atom": 0, "magnetic_order": "none"}, "notes_on_the_results": {"notes": ["Aligned by the mean electrostatic potential, HSE06's valence-band top lies 0.91 eV below r²SCAN's, and its conduction-band bottom 0.31 eV above r²SCAN's, whose gap is 4.59 eV with the supercell's settings. Unless it is said below, a deep level stays put while those edges move, so its depth changes by that edge's shift.", "The level (+2/0) takes more than one electron at once (negative U), and there the charge +1 lies 0.30 eV higher.", "At a charge of +2, it has 4 O at 1.65 Å, where Zn had 4 O at 1.95 Å. At a charge of 0, it has 4 O at 1.82 to 1.85 Å, where Zn had 4 O at 1.95 Å, and lies 0.5 Å off the site, and one O atom has moved 1.0 Å off its site.", "At a charge of 0 the defect can capture a hole from the valence-band top, which frees 4.34 eV. The atoms then move, by 3.9 amu^½ Å in mass-weighted distance, and give 1.94 eV to phonons, so the emission peaks at 2.41 eV. Of that relaxation, 0.49 eV is the correction for the cell's size, mostly for the ions' polarisation beyond it. The motion and its forces are only those within the cell. By the forces that set off that motion, the phonons' mean energy is 65 meV, and so the Huang–Rhys factor is 30. That makes the band 0.83 eV wide at half its height in the cold, and 0.91 eV at 300 K. The two states' parabolas cross 0.75 eV up, which is the classical barrier to capture without light. Any error in HSE06's gap passes into these energies. This capture is at the level (+1/0), 4.34 eV above the valence-band top and 1.47 eV below the conduction-band bottom. That isn't among the levels above, since the state at a charge of +1 misses being stable by 0.30 eV where it comes nearest. In that state, with one unpaired electron and 43% of the atoms' spin on one Si, it has 4 O at 1.73 Å, where Zn had 4 O at 1.95 Å, and lies 0.3 Å off the site. Stiff modes rule the phonons' mean energy, so the Huang–Rhys factor is a lower bound. The hole is taken from its band's edge, though by this method it first traps itself in this crystal, by 0.59 eV, which would lower the zero-phonon line by as much. In our tests in GaN, this method's emission peaks were 0.15 to 0.9 eV too low.", "No run was made at a negative charge, since the search stops where PBEsol shows no level of the defect's own for more electrons, so such a state isn't ruled out.", "O₂ is taken as no richer than at 1000 K and 1 bar, and all else is at 0 K. With the Fermi level less than 2.91 eV above the valence-band top its energy is below zero, so it would form until it had pushed the Fermi level back.", "Only the nearest neighbours are listed, so longer bonds may be left out. HSE06 often makes so wide a gap too narrow, by a few tenths of an eV or, in the widest, by over 2 eV, so levels may lie further from one edge or both than is given, and one just inside the true gap may be missed. The edges' error also passes into the formation energies of charged states, and of those with a shallow or localised carrier."], "on_the_method": {"known_error": "This sort of defect wasn't checked systematically, but donors' levels deeper than 0.1 eV were 0.4 eV from measured ones on average, and anion vacancies' 0.6 eV; formation energies were 0.5 eV off for Schottky and Frenkel pairs, nearly all in halides, and a like calculation of neutral oxygen vacancies was 0.8 eV off."}}, "run_times": {"this_property": ["Our DFT code, r²SCAN single point (24 atoms, 24 k-points): 7 s on 4 vCPUs (AMD EPYC 9R45).", "Our DFT code, HSE06 single point (24 atoms, 16 k-points): 37 s on 16 vCPUs (Intel Xeon).", "Our DFT code, r²SCAN single point with band energies (24 atoms, 54 k-points, bands at 4 k-points): 20 s on 4 vCPUs (Intel Xeon).", "Our DFT code, r²SCAN DFPT Γ-point phonons, permittivity and Born charges with their ground state (24 atoms, 24 k-points, further k-points of its own for the field's response): 2.5 min on 4 vCPUs (Intel Xeon 6975P-C).", "pydefect, finite-size charge corrections, 11 runs: 2 to 3 s each on 4 vCPUs (AMD EPYC), summing to 23 s.", "Its runs, timed or not, include those on the perfect crystal, and any on an element, but not those behind its hull of competing phases."]}}